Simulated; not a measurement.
{"series": "Reduction of Mo(VI) with 3 × fluoride, at a net charge of q, to Mo(V), with a proton for each electron", "what_changes": "the net charge q, by protons", "about": "These values are gathered from the members' own records, and the series may have further members that aren't given here. A pair of members is compared in the methods that have both. The methods disagree on it if two put it in opposite orders, each by more than any stated margin, and it's otherwise too close to tell if one is within that margin. Signs are counted likewise. A percentage is null where the mean size is within the margin. Agreement between methods doesn't show that they're right.", "quantities": [{"quantity": "standard potential against the hydrogen electrode, in V, with 12 outer waters", "methods_and_checks": ["Single points in def2-TZVPD and SMD water, with any CCSD(T) in a local approximation (DLPNO) and near its basis limit, on B3LYP-D4's structures and vibrations of the lowest forms that a learned potential proposed, at 25 °C. Any CCSD(T) has ωB97M-V's outer waters. All methods share their arrangements, which scatter by about 6 kJ/mol a solute, so small differences between members may be chance. Against 76 potentials that were measured, or follow from measured constants, ωB97M-V's values with 12 outer waters were 0.20 V off on average (34% of their mean size), with a mean error of +0.12. The other methods' average misses were: PBE0-D3(BJ) 0.19, r²SCAN-D4 0.31, CCSD(T) 0.08 (on 12). Between like-charged cases that differ only in the ion or the ligand, the 104 changes were off by 35% of their measured mean size, and 96% of the 83 of 0.2 V or more had the right sign. Within one oxidation state, the 46 changes were off by 14% of their measured mean size, and 100% of the 35 of 0.2 V or more had the right sign. The check of ωB97M-V, whose marks were 0.3 V, 50% and 85%, was passed."], "members": [{"member": "q = 0", "note": "[MoOF₃(OH)(H₂O)] + H⁺ + e⁻ ⇌ [MoOF₃(H₂O)₂]. Its record lists a doubt.", "ωB97M-V": 1.15, "PBE0-D3(BJ)": 1.02, "r²SCAN-D4": 0.57}, {"member": "q = −1", "note": "[MoO₂F₃(H₂O)]⁻ + H⁺ + e⁻ ⇌ [MoOF₃(OH)(H₂O)]⁻.", "ωB97M-V": 0.34, "PBE0-D3(BJ)": 0.22, "r²SCAN-D4": -0.17}, {"member": "q = −2", "note": "[MoO₂F₃(OH)]²⁻ + H⁺ + e⁻ ⇌ [MoOF₃(OH)₂]²⁻.", "ωB97M-V": 0.34, "PBE0-D3(BJ)": 0.2, "r²SCAN-D4": -0.14}], "agreement": {"margin": 0.05, "all methods": {"on_each_member's_sign": {"agree": 1, "disagree": 2}, "on_each_pair's_order": {"agree": 2, "disagree": 0, "too_close_to_tell": 1}}, "PBE0-D3(BJ) against ωB97M-V": {"on_each_member's_sign": {"agree": 3, "disagree": 0}, "on_each_pair's_order": {"agree": 2, "disagree": 0, "too_close_to_tell": 1}, "mean_difference": -0.13, "mean_absolute_difference_as_percent_of_the_mean_size": 21.3, "mean_absolute_difference_in_changes_between_members_as_percent_of_their_mean_size": 2.5}, "r²SCAN-D4 against ωB97M-V": {"on_each_member's_sign": {"agree": 1, "disagree": 2}, "on_each_pair's_order": {"agree": 2, "disagree": 0, "too_close_to_tell": 1}, "mean_difference": -0.523, "mean_absolute_difference_as_percent_of_the_mean_size": 85.8, "mean_absolute_difference_in_changes_between_members_as_percent_of_their_mean_size": 12.3}}}, {"quantity": "standard potential against the hydrogen electrode, in V, with no outer waters", "methods_and_checks": ["Single points in def2-TZVPD and SMD water, with any CCSD(T) in a local approximation (DLPNO) and near its basis limit, on B3LYP-D4's structures and vibrations of the lowest forms that a learned potential proposed, at 25 °C. Each species' form was chosen by ωB97M-V, allowing for outer waters, and so needn't be its lowest without them, or in another method. Against 76 potentials that were measured, or follow from measured constants, ωB97M-V's values with no outer waters were 0.47 V off on average (83% of their mean size), with a mean error of +0.43. The other methods' average misses were: PBE0-D3(BJ) 0.36, r²SCAN-D4 0.27, LC-ωPBE-D3(BJ) 0.44, CCSD(T) 0.29 (on 12). Between like-charged cases that differ only in the ion or the ligand, the 104 changes were off by 29% of their measured mean size, and 99% of the 83 of 0.2 V or more had the right sign. Within one oxidation state, the 46 changes were off by 18% of their measured mean size, and 100% of the 35 of 0.2 V or more had the right sign. The check of ωB97M-V, whose marks were 0.3 V, 50% and 85%, was missed."], "members": [{"member": "q = 0", "note": "[MoOF₃(OH)(H₂O)] + H⁺ + e⁻ ⇌ [MoOF₃(H₂O)₂]. Its record lists a doubt.", "ωB97M-V": 0.82, "PBE0-D3(BJ)": 0.64, "r²SCAN-D4": 0.19, "LC-ωPBE-D3(BJ)": 0.89}, {"member": "q = −1", "note": "[MoO₂F₃(H₂O)]⁻ + H⁺ + e⁻ ⇌ [MoOF₃(OH)(H₂O)]⁻.", "ωB97M-V": 0.35, "PBE0-D3(BJ)": 0.21, "r²SCAN-D4": -0.17, "LC-ωPBE-D3(BJ)": 0.43}, {"member": "q = −2", "note": "[MoO₂F₃(OH)]²⁻ + H⁺ + e⁻ ⇌ [MoOF₃(OH)₂]²⁻.", "ωB97M-V": 0.3, "PBE0-D3(BJ)": 0.15, "r²SCAN-D4": -0.23, "LC-ωPBE-D3(BJ)": 0.38}], "agreement": {"margin": 0.05, "all methods": {"on_each_member's_sign": {"agree": 1, "disagree": 2}, "on_each_pair's_order": {"agree": 2, "disagree": 0, "too_close_to_tell": 1}}, "PBE0-D3(BJ) against ωB97M-V": {"on_each_member's_sign": {"agree": 3, "disagree": 0}, "on_each_pair's_order": {"agree": 2, "disagree": 0, "too_close_to_tell": 1}, "mean_difference": -0.157, "mean_absolute_difference_as_percent_of_the_mean_size": 32.0, "mean_absolute_difference_in_changes_between_members_as_percent_of_their_mean_size": 7.7}, "r²SCAN-D4 against ωB97M-V": {"on_each_member's_sign": {"agree": 1, "disagree": 2}, "on_each_pair's_order": {"agree": 2, "disagree": 0, "too_close_to_tell": 1}, "mean_difference": -0.56, "mean_absolute_difference_as_percent_of_the_mean_size": 114.3, "mean_absolute_difference_in_changes_between_members_as_percent_of_their_mean_size": 21.2}, "LC-ωPBE-D3(BJ) against ωB97M-V": {"on_each_member's_sign": {"agree": 3, "disagree": 0}, "on_each_pair's_order": {"agree": 2, "disagree": 0, "too_close_to_tell": 1}, "mean_difference": 0.0767, "mean_absolute_difference_as_percent_of_the_mean_size": 15.6, "mean_absolute_difference_in_changes_between_members_as_percent_of_their_mean_size": 1.9}}}]}